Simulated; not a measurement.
{"formula": "ZnSb2O6", "space_group": "P4_2/mnm", "property": "relaxed structure and ground state", "method": {"name": "revPBE", "program": "dft", "in_general": "The crystal is relaxed with density functional theory in a plane-wave PAW code, using revPBE, a GGA functional, with spin. DFT starts from a learned potential's guess (PET-MAD or PET-OMat) where that lies near the starting structure, and from the starting structure too where the guess goes far. A few collinear magnetic orders are tried wherever a moment survives, and the relaxation keeps the starting symmetry unless such an order lowers it. All this is at 0 K, for perfectly ordered crystals, without zero-point energy, spin–orbit coupling, a Hubbard U or long-range dispersion forces."}, "values": {"volume_Å3_per_atom": 12.06, "density_g_per_cm3": 6.2, "formation_energy_eV_per_atom": -1.201, "band_gap_eV": 0.48, "least_direct_gap_eV": 0.48, "magnetic_order": "none"}, "structure": {"cell": {"a": 4.792, "c": 9.451}, "sites": [["Zn", "2a", 0, 0, 0], ["Sb", "4e", 0, 0, 0.3319], ["O", "4f", 0.3124, 0.3124, 0], ["O", "8j", 0.3016, 0.3016, 0.327]], "relaxed_in": "revPBE", "starting_structure": "a measured one from the Crystallography Open Database", "before_relaxation": {"space_group": "P4_2/mnm", "cell": {"a": 4.664, "c": 9.263}, "sites": [["Zn", "2a", 0, 0, 0], ["Sb", "4e", 0, 0, 0.3322], ["O", "4f", 0.315, 0.315, 0], ["O", "8j", 0.304, 0.304, 0.325]]}}, "measured": ["Measured at an unlisted temperature: a = 4.664 Å and c = 9.263 Å (Ercit et al., The Canadian Mineralogist, 2002; COD 9004697). The relaxed volume is 7.7% larger. In the measured cell, the relaxed fractional coordinates put every atom within 0.03 Å of its measured place."], "notes_on_the_results": {"notes": ["Relaxed ZnSb₂O₆: space group P4_2/mnm, 18 atoms in the primitive cell, 12.06 Å³ per atom, 6.20 g/cm³", "Neighbours: Zn has 6 O at 2.12 Å [ZnO₆ octahedron, angles 79 to 101°]. Sb has 6 O (2 at 2.02, 2 at 2.03 and 2 at 2.04 Å) [SbO₆ octahedron, angles 77 to 99°]. O1 has 2 Sb at 2.03 Å and 1 Zn at 2.12 Å. O2 has 2 Sb at 2.02 and 2.04 Å and 1 Zn at 2.12 Å. The shortest Zn–Sb distance is 3.14 Å and Sb–Sb 3.18 Å.", "Formation energy: −1.201 eV per atom, from hcp Zn (space group P6_3/mmc), rhombohedral Sb (space group R-3m) and O₂ molecules.", "Magnetism: no moments survive from a start with parallel spins.", "Band gap (revPBE): 0.48 eV, direct, at Γ."]}, "run_times": {"this_calculation": ["revPBE single point, 3 runs (18 atoms): from 7 s (75 k-points, spin-polarised) to 16 s (256 k-points) on 4 vCPUs, summing to 35 s.", "revPBE relaxation, 2 runs (18 atoms): 13 s (100 k-points, 2 steps) and 14 s (75 k-points, 7 steps) on 4 vCPUs (Intel Xeon).", "revPBE single point with band energies, 2 runs (18 atoms, 100 k-points): 9 s (bands at 3 k-points) and 16 s (bands at 65 k-points) on 4 vCPUs (Intel Xeon).", "Together these used 5.8 vCPU-minutes."]}}